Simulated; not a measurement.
{"material": "amorphous Ho₂O₃ on Ge", "family": "amorphous insulators on silicon, germanium and other cubic channels", "design": {"channel": "Ge", "host": "Ho", "guest": null, "share": 0.3, "nitrogen": 0}, "what": "one periodic stack of amorphous Ho₂O₃ and Ge(001), with two interfaces", "formula": "Ho48Ge88O88", "method": "A stack is periodic, with two abrupt interfaces on Ge(001), and has no native oxide, interlayer, hydrogen or fixed charge. The insulator has just enough extra anions to take the electrons of the faces' cut bonds. The insulator was melted and quenched between the faces by the learned potential PET-MAD, with every mass set to 25 u, under restraints that keep the channel whole, its back bonds free of anions, the anions apart and the film unpolarised. Then r²SCAN relaxed it for up to about eight steps at one k-point, with the channel's inner planes held, and lined up the two sides by the potentials at their atoms. The insulator's edges are medians over 6 cells of the glass alone, which PET-MAD quenched and r²SCAN relaxed. They are from PBE0 with 1/ε∞ of exact exchange, in one snapshot of PET-MAD's zero-point and 300 K vibrations. The channel's edges are HSE06's at r²SCAN's lattice, with the valence edge raised as spin–orbit coupling raises r²SCAN's. The code is our DFT code, but for the channel's lattice and spin–orbit shift and the glass's ε∞, which are VASP's.", "check_against_measurements": {"summary": "This method failed its check, against internal photoemission from one group on 12 channels and photoemission from seven groups on silicon. Between channels, a change in the insulator's conduction edge over the channel's valence edge was 0.68 eV off (root mean square), where 0.5 was allowed and predicting no change gives 0.70. A change of insulator was 0.69 eV off for electrons, against 0.64, and 0.87 for holes, against 0.92. Without silica, both were about twice as far off as predicting no change. Against internal photoemission, the conduction edges of insulators other than silica lay 0.5 eV too low on silicon, on average, and 0.5 eV too high on germanium. Barriers for holes were 0.7 eV too high on average, and Al₂O₃'s and HfO₂'s on silicon 0.9 to 2.3 eV too high. Nine of the alloy channels weren't compared, SiGe among them. The channel's gap, which the barrier for electrons subtracts, is unchecked, as are the density, the permittivity and the bonds.", "properties": {}}, "known_limit": "Where our DFT code holds a lanthanide's 4f shell in the core, it uses pslibrary's PAW files with an added f projector. That projector was set by agreement with VASP, so a repeat in VASP isn't wholly independent.", "caveats": ["The potential feels no long-range field, and it sets where the ions near the interface end up, and so the interface's dipole. Melting eight pairs again in r²SCAN moved their mean barriers by up to 0.7 eV, and the standard errors leave that out.", "A stack has a gap if r²SCAN gives it over 0.3 eV at its one k-point. The others are averaged in, and the mean is unsound if they are the majority.", "The learned potential treated Ho as Y. DFT has Ho with its 4f shell in the core, so the edges leave out any 4f levels.", "By our own rule, a cell is partly crystallised if its cations' strongest Bragg peak is over half a perfect crystal's. Glassy ones have 0.15 to 0.4 of it, and some lie between.", "The hybrid's gaps of these glasses can miss those of real films by about 2 eV either way. Silica's is 9.9 eV against a measured 8.9 (Afanas'ev and Stesmans, 2000)."], "this_stack": {"electron_barrier_ev": 1.983, "hole_barrier_ev": 2.643, "r2scan_gap_at_one_k_point_ev": 0.943}, "mean_of_all_stacks": {"electron_barrier_ev": 2.266, "hole_barrier_ev": 2.36, "percent_with_a_gap": 90.0}, "partly_crystallised": false, "strongest_bragg_peak_of_the_cations": 0.459, "mean_atom_of_the_channel_faces": {"bonds_to_insulator_anions": 2.125, "bonds_to_insulator_cations": 0.0, "bonds_along_the_face": 0.0, "share_with_under_four_bonds": 0.0}, "largest_force_left_ev_angstrom": 0.072, "quench_ps": 13.8, "structure_from_learned_potential": {"lattice_angstrom": [[11.361, 0.0, 0.0], [0.0, 11.361, 0.0], [0.0, 0.0, 31.756]], "sites_fractional": [["Ge", 0.9857, 0.9898, 0.4481], ["Ge", 0.2858, 0.254, 0.4518], ["Ge", 0.0384, 0.5115, 0.4524], ["Ge", 0.23, 0.7366, 0.4429], ["Ge", 0.5426, 0.0079, 0.45], ["Ge", 0.7289, 0.2493, 0.4508], ["Ge", 0.4784, 0.4904, 0.4396], ["Ge", 0.7917, 0.7621, 0.4493], ["Ge", 0.1372, 0.3673, 0.4066], ["Ge", 0.3866, 0.1132, 0.4054], ["Ge", 0.1134, 0.8728, 0.4012], ["Ge", 0.3641, 0.6257, 0.3979], ["Ge", 0.6224, 0.3736, 0.4004], ["Ge", 0.8734, 0.1335, 0.4066], ["Ge", 0.6412, 0.8664, 0.4032], ["Ge", 0.8921, 0.6176, 0.4048], ["Ge", 0.0019, 0.2519, 0.3608], ["Ge", 0.2495, 0.9977, 0.3601], ["Ge", 0.9983, 0.7465, 0.3564], ["Ge", 0.2459, 0.4944, 0.3567], ["Ge", 0.4986, 0.2458, 0.3577], ["Ge", 0.7551, 0.0036, 0.3589], ["Ge", 0.5016, 0.7515, 0.3588], ["Ge", 0.7537, 0.5016, 0.3597], ["Ge", 0.125, 0.125, 0.313], ["Ge", 0.375, 0.375, 0.313], ["Ge", 0.125, 0.625, 0.313], ["Ge", 0.375, 0.875, 0.313], ["Ge", 0.625, 0.125, 0.313], ["Ge", 0.875, 0.375, 0.313], ["Ge", 0.625, 0.625, 0.313], ["Ge", 0.875, 0.875, 0.313], ["Ge", 0.0, 0.0, 0.2683], ["Ge", 0.25, 0.25, 0.2683], ["Ge", 0.0, 0.5, 0.2683], ["Ge", 0.25, 0.75, 0.2683], ["Ge", 0.5, 0.0, 0.2683], ["Ge", 0.75, 0.25, 0.2683], ["Ge", 0.5, 0.5, 0.2683], ["Ge", 0.75, 0.75, 0.2683], ["Ge", 0.125, 0.375, 0.2236], ["Ge", 0.375, 0.125, 0.2236], ["Ge", 0.125, 0.875, 0.2236], ["Ge", 0.375, 0.625, 0.2236], ["Ge", 0.625, 0.375, 0.2236], ["Ge", 0.875, 0.125, 0.2236], ["Ge", 0.625, 0.875, 0.2236], ["Ge", 0.875, 0.625, 0.2236], ["Ge", 0.0, 0.25, 0.1789], ["Ge", 0.25, 0.0, 0.1789], ["Ge", 0.0, 0.75, 0.1789], ["Ge", 0.25, 0.5, 0.1789], ["Ge", 0.5, 0.25, 0.1789], ["Ge", 0.75, 0.0, 0.1789], ["Ge", 0.5, 0.75, 0.1789], ["Ge", 0.75, 0.5, 0.1789], ["Ge", 0.125, 0.125, 0.1342], ["Ge", 0.375, 0.375, 0.1342], ["Ge", 0.125, 0.625, 0.1342], ["Ge", 0.375, 0.875, 0.1342], ["Ge", 0.625, 0.125, 0.1342], ["Ge", 0.875, 0.375, 0.1342], ["Ge", 0.625, 0.625, 0.1342], ["Ge", 0.875, 0.875, 0.1342], ["Ge", 0.005, 0.9944, 0.0887], ["Ge", 0.2544, 0.2478, 0.0858], ["Ge", 0.0112, 0.4897, 0.0914], ["Ge", 0.2541, 0.7464, 0.0882], ["Ge", 0.4975, 0.0034, 0.0875], ["Ge", 0.7482, 0.2518, 0.0895], ["Ge", 0.5019, 0.5005, 0.0851], ["Ge", 0.7518, 0.7493, 0.0885], ["Ge", 0.1408, 0.3839, 0.0414], ["Ge", 0.3765, 0.1224, 0.0367], ["Ge", 0.145, 0.8836, 0.043], ["Ge", 0.3748, 0.6241, 0.0382], ["Ge", 0.6317, 0.3735, 0.04], ["Ge", 0.8772, 0.1269, 0.048], ["Ge", 0.6273, 0.8812, 0.044], ["Ge", 0.889, 0.618, 0.0502], ["Ge", 0.9957, 0.2573, 0.0044], ["Ge", 0.2736, 0.9896, 0.9808], ["Ge", 0.0306, 0.7264, 0.0071], ["Ge", 0.2473, 0.5131, 0.9831], ["Ge", 0.5325, 0.2292, 0.9921], ["Ge", 0.7412, 0.0242, 0.0006], ["Ge", 0.4847, 0.7822, 0.9973], ["Ge", 0.7936, 0.4795, 0.0026], ["O", 0.5711, 0.7335, 0.9534], ["O", 0.1679, 0.9062, 0.9498], ["O", 0.1782, 0.8632, 0.7866], ["Ho", 0.363, 0.9738, 0.8867], ["O", 0.2332, 0.2259, 0.6516], ["O", 0.8574, 0.9031, 0.4652], ["O", 0.9724, 0.8418, 0.7136], ["Ho", 0.1558, 0.0226, 0.6556], ["O", 0.4373, 0.8241, 0.7439], ["Ho", 0.3795, 0.2462, 0.8067], ["O", 0.141, 0.6259, 0.4701], ["Ho", 0.0848, 0.7076, 0.7635], ["Ho", 0.4589, 0.7402, 0.5203], ["O", 0.0646, 0.3639, 0.7193], ["O", 0.0241, 0.4479, 0.5026], ["O", 0.6251, 0.1384, 0.4743], ["Ho", 0.3967, 0.21, 0.694], ["O", 0.3166, 0.6321, 0.5407], ["O", 0.7765, 0.3022, 0.8862], ["Ho", 0.681, 0.2363, 0.6582], ["O", 0.8402, 0.2975, 0.6189], ["Ho", 0.681, 0.1439, 0.7773], ["Ho", 0.1806, 0.4984, 0.5473], ["O", 0.4121, 0.3451, 0.7429], ["O", 0.8012, 0.5357, 0.8616], ["O", 0.0831, 0.3283, 0.5798], ["Ho", 0.7953, 0.4974, 0.6327], ["O", 0.7959, 0.3138, 0.7899], ["Ho", 0.9038, 0.2099, 0.8414], ["Ho", 0.0116, 0.6772, 0.6646], ["O", 0.8931, 0.6245, 0.7222], ["O", 0.3692, 0.8739, 0.5611], ["O", 0.0367, 0.1646, 0.9617], ["O", 0.5513, 0.9231, 0.4965], ["O", 0.4985, 0.5193, 0.8643], ["O", 0.1086, 0.842, 0.5449], ["Ho", 0.3526, 0.7311, 0.6842], ["Ho", 0.4695, 0.6894, 0.8948], ["Ho", 0.6657, 0.4357, 0.8314], ["Ho", 0.9931, 0.9934, 0.5635], ["Ho", 0.1595, 0.723, 0.9158], ["O", 0.8401, 0.5056, 0.5631], ["O", 0.0312, 0.8342, 0.8795], ["O", 0.8495, 0.6891, 0.6214], ["O", 0.9846, 0.1067, 0.7888], ["Ho", 0.7258, 0.9849, 0.531], ["O", 0.9687, 0.4907, 0.6579], ["Ho", 0.1034, 0.1905, 0.7464], ["Ho", 0.4761, 0.5095, 0.6055], ["O", 0.0283, 0.3335, 0.8732], ["Ho", 0.8061, 0.7795, 0.7439], ["O", 0.9613, 0.7724, 0.9595], ["O", 0.515, 0.3461, 0.6592], ["O", 0.2029, 0.3229, 0.7858], ["O", 0.3417, 0.6221, 0.6293], ["O", 0.647, 0.1277, 0.9731], ["Ho", 0.4792, 0.2856, 0.5296], ["Ho", 0.7659, 0.7555, 0.9462], ["Ho", 0.2351, 0.7516, 0.5895], ["O", 0.2605, 0.5801, 0.7948], ["O", 0.9253, 0.8031, 0.7987], ["O", 0.5842, 0.6561, 0.5667], ["O", 0.5589, 0.2616, 0.8348], ["Ho", 0.0296, 0.3133, 0.6505], ["O", 0.537, 0.5787, 0.4798], ["Ho", 0.1581, 0.2244, 0.9096], ["O", 0.8039, 0.9558, 0.9557], ["Ho", 0.9934, 0.9682, 0.9313], ["O", 0.9847, 0.9637, 0.6304], ["O", 0.3978, 0.3686, 0.4662], ["O", 0.4332, 0.1484, 0.5705], ["Ho", 0.2496, 0.4697, 0.7377], ["O", 0.8965, 0.3686, 0.9798], ["Ho", 0.6664, 0.9005, 0.8414], ["O", 0.5226, 0.7735, 0.8358], ["O", 0.2176, 0.8426, 0.6522], ["Ho", 0.8973, 0.4437, 0.7413], ["Ho", 0.3985, 0.4091, 0.909], ["Ho", 0.6857, 0.5284, 0.5241], ["O", 0.7809, 0.5576, 0.9545], ["O", 0.2517, 0.077, 0.7216], ["O", 0.3287, 0.583, 0.9353], ["O", 0.7448, 0.3894, 0.6963], ["O", 0.7321, 0.8584, 0.6854], ["O", 0.0146, 0.139, 0.6869], ["Ho", 0.6355, 0.1717, 0.8929], ["Ho", 0.5756, 0.9525, 0.7096], ["O", 0.313, 0.7911, 0.8837], ["Ho", 0.8948, 0.4395, 0.9091], ["O", 0.6391, 0.9385, 0.5882], ["O", 0.5945, 0.3983, 0.5628], ["O", 0.4975, 0.8441, 0.6555], ["O", 0.0563, 0.5783, 0.8854], ["Ho", 0.9189, 0.6802, 0.8511], ["O", 0.6181, 0.5817, 0.6523], ["O", 0.312, 0.0684, 0.8291], ["O", 0.8545, 0.1256, 0.5423], ["O", 0.7308, 0.1128, 0.7084], ["O", 0.1822, 0.0502, 0.5838], ["O", 0.035, 0.0837, 0.8779], ["O", 0.0686, 0.0346, 0.4912], ["O", 0.4099, 0.5808, 0.7228], ["O", 0.489, 0.1036, 0.7562], ["O", 0.3997, 0.8924, 0.969], ["Ho", 0.6648, 0.7666, 0.6251], ["O", 0.8537, 0.8677, 0.5542], ["O", 0.7893, 0.6827, 0.4968], ["O", 0.5151, 0.2835, 0.9398], ["O", 0.3426, 0.3901, 0.5638], ["O", 0.5475, 0.0009, 0.8832], ["O", 0.5221, 0.0953, 0.6626], ["O", 0.2879, 0.3232, 0.8658], ["O", 0.0067, 0.5466, 0.7957], ["Ho", 0.1427, 0.459, 0.8354], ["O", 0.2844, 0.1868, 0.502], ["Ho", 0.2436, 0.9707, 0.5199], ["Ho", 0.2527, 0.2276, 0.5838], ["Ho", 0.9289, 0.6953, 0.5564], ["Ho", 0.8989, 0.3175, 0.5496], ["O", 0.1283, 0.6222, 0.9787], ["O", 0.6878, 0.931, 0.7719], ["Ho", 0.3326, 0.9664, 0.7705], ["Ho", 0.4696, 0.9868, 0.6061], ["O", 0.6158, 0.5478, 0.7755], ["O", 0.2923, 0.0934, 0.9361], ["Ho", 0.0446, 0.9492, 0.8235], ["O", 0.2363, 0.3797, 0.9518], ["O", 0.315, 0.8281, 0.4755], ["O", 0.7611, 0.3457, 0.4928], ["O", 0.166, 0.6363, 0.7079], ["Ho", 0.4508, 0.6558, 0.7869], ["O", 0.7502, 0.0852, 0.8414], ["Ho", 0.8831, 0.9929, 0.6851], ["O", 0.0881, 0.6229, 0.5888], ["O", 0.7715, 0.7853, 0.8818], ["Ho", 0.5663, 0.4738, 0.7112]]}, "structure_after_r2scan": {"lattice_angstrom": [[11.361, 0.0, 0.0], [0.0, 11.361, 0.0], [0.0, 0.0, 31.756]], "sites_fractional": [["Ge", 0.9787, 0.9905, 0.4481], ["Ge", 0.2838, 0.2561, 0.4523], ["Ge", 0.0348, 0.5137, 0.4537], ["Ge", 0.2226, 0.7374, 0.4438], ["Ge", 0.5401, 0.0106, 0.4506], ["Ge", 0.7205, 0.2521, 0.4528], ["Ge", 0.4703, 0.4937, 0.4411], ["Ge", 0.7872, 0.7633, 0.4508], ["Ge", 0.1338, 0.3693, 0.408], ["Ge", 0.384, 0.1154, 0.4063], ["Ge", 0.1092, 0.8742, 0.4016], ["Ge", 0.3593, 0.6282, 0.3985], ["Ge", 0.6175, 0.3777, 0.4021], ["Ge", 0.8685, 0.1368, 0.4079], ["Ge", 0.6383, 0.8685, 0.4046], ["Ge", 0.8891, 0.6207, 0.4061], ["Ge", 0.0005, 0.2514, 0.3607], ["Ge", 0.249, 0.9974, 0.3599], ["Ge", 0.9971, 0.7457, 0.3561], ["Ge", 0.2441, 0.4937, 0.3567], ["Ge", 0.498, 0.2465, 0.3579], ["Ge", 0.7541, 0.0029, 0.3592], ["Ge", 0.5012, 0.7515, 0.3589], ["Ge", 0.7528, 0.5013, 0.3598], ["Ge", 0.125, 0.125, 0.313], ["Ge", 0.375, 0.375, 0.313], ["Ge", 0.125, 0.625, 0.313], ["Ge", 0.375, 0.875, 0.313], ["Ge", 0.625, 0.125, 0.313], ["Ge", 0.875, 0.375, 0.313], ["Ge", 0.625, 0.625, 0.313], ["Ge", 0.875, 0.875, 0.313], ["Ge", 0.0, 0.0, 0.2683], ["Ge", 0.25, 0.25, 0.2683], ["Ge", 0.0, 0.5, 0.2683], ["Ge", 0.25, 0.75, 0.2683], ["Ge", 0.5, 0.0, 0.2683], ["Ge", 0.75, 0.25, 0.2683], ["Ge", 0.5, 0.5, 0.2683], ["Ge", 0.75, 0.75, 0.2683], ["Ge", 0.125, 0.375, 0.2236], ["Ge", 0.375, 0.125, 0.2236], ["Ge", 0.125, 0.875, 0.2236], ["Ge", 0.375, 0.625, 0.2236], ["Ge", 0.625, 0.375, 0.2236], ["Ge", 0.875, 0.125, 0.2236], ["Ge", 0.625, 0.875, 0.2236], ["Ge", 0.875, 0.625, 0.2236], ["Ge", 0.0, 0.25, 0.1789], ["Ge", 0.25, 0.0, 0.1789], ["Ge", 0.0, 0.75, 0.1789], ["Ge", 0.25, 0.5, 0.1789], ["Ge", 0.5, 0.25, 0.1789], ["Ge", 0.75, 0.0, 0.1789], ["Ge", 0.5, 0.75, 0.1789], ["Ge", 0.75, 0.5, 0.1789], ["Ge", 0.125, 0.125, 0.1342], ["Ge", 0.375, 0.375, 0.1342], ["Ge", 0.125, 0.625, 0.1342], ["Ge", 0.375, 0.875, 0.1342], ["Ge", 0.625, 0.125, 0.1342], ["Ge", 0.875, 0.375, 0.1342], ["Ge", 0.625, 0.625, 0.1342], ["Ge", 0.875, 0.875, 0.1342], ["Ge", 0.0001, 0.9986, 0.0886], ["Ge", 0.2498, 0.2518, 0.0859], ["Ge", 0.0081, 0.4927, 0.0912], ["Ge", 0.2502, 0.7493, 0.0877], ["Ge", 0.492, 0.0078, 0.0879], ["Ge", 0.7444, 0.2549, 0.0902], ["Ge", 0.4974, 0.5052, 0.0857], ["Ge", 0.7468, 0.7536, 0.0889], ["Ge", 0.1348, 0.3864, 0.04], ["Ge", 0.3673, 0.125, 0.0363], ["Ge", 0.1355, 0.8849, 0.0426], ["Ge", 0.3674, 0.6249, 0.037], ["Ge", 0.6271, 0.3789, 0.0413], ["Ge", 0.8689, 0.1295, 0.0473], ["Ge", 0.6191, 0.8846, 0.044], ["Ge", 0.883, 0.6226, 0.051], ["Ge", 0.9837, 0.2637, 0.0043], ["Ge", 0.2569, 0.9913, 0.9812], ["Ge", 0.0195, 0.7307, 0.0068], ["Ge", 0.2385, 0.5181, 0.9803], ["Ge", 0.5216, 0.238, 0.9947], ["Ge", 0.7275, 0.0301, 0.0006], ["Ge", 0.4738, 0.7872, 0.9977], ["Ge", 0.786, 0.4871, 0.0037], ["O", 0.5572, 0.7409, 0.9527], ["O", 0.1461, 0.9116, 0.9509], ["O", 0.1581, 0.8755, 0.7878], ["Ho", 0.3428, 0.9827, 0.8868], ["O", 0.2124, 0.2285, 0.6533], ["O", 0.858, 0.8992, 0.4673], ["O", 0.9526, 0.8562, 0.7122], ["Ho", 0.1379, 0.0377, 0.6555], ["O", 0.4175, 0.838, 0.7455], ["Ho", 0.3526, 0.2587, 0.8084], ["O", 0.1415, 0.6234, 0.4727], ["Ho", 0.0691, 0.7153, 0.7659], ["Ho", 0.4447, 0.7521, 0.5209], ["O", 0.0393, 0.373, 0.72], ["O", 0.0126, 0.4543, 0.5045], ["O", 0.6231, 0.1365, 0.4757], ["Ho", 0.375, 0.2153, 0.6976], ["O", 0.3129, 0.6356, 0.5491], ["O", 0.754, 0.3123, 0.8875], ["Ho", 0.6551, 0.2419, 0.6599], ["O", 0.8168, 0.3043, 0.62], ["Ho", 0.6704, 0.1443, 0.774], ["Ho", 0.1595, 0.5086, 0.5501], ["O", 0.3824, 0.3561, 0.7452], ["O", 0.7752, 0.5467, 0.8627], ["O", 0.0626, 0.3432, 0.5835], ["Ho", 0.7619, 0.5008, 0.632], ["O", 0.7672, 0.3221, 0.7917], ["Ho", 0.8775, 0.2192, 0.8426], ["Ho", 0.9788, 0.6769, 0.6678], ["O", 0.8722, 0.6385, 0.7255], ["O", 0.3526, 0.8798, 0.5618], ["O", 0.0213, 0.1727, 0.961], ["O", 0.5403, 0.9265, 0.4976], ["O", 0.4693, 0.5441, 0.8595], ["O", 0.0957, 0.8481, 0.546], ["Ho", 0.3348, 0.7439, 0.6871], ["Ho", 0.4462, 0.703, 0.8957], ["Ho", 0.6426, 0.4448, 0.8315], ["Ho", 0.9767, 0.9948, 0.5622], ["Ho", 0.134, 0.7333, 0.9156], ["O", 0.8202, 0.5101, 0.5646], ["O", 0.0081, 0.844, 0.88], ["O", 0.8246, 0.6898, 0.6231], ["O", 0.9575, 0.1171, 0.7898], ["Ho", 0.7031, 0.9934, 0.5364], ["O", 0.9291, 0.4945, 0.6636], ["Ho", 0.0775, 0.2007, 0.7473], ["Ho", 0.4451, 0.5397, 0.5985], ["O", 0.0044, 0.3419, 0.8741], ["Ho", 0.7942, 0.7993, 0.7447], ["O", 0.9451, 0.7783, 0.9604], ["O", 0.4938, 0.3411, 0.6653], ["O", 0.1754, 0.3331, 0.7869], ["O", 0.3151, 0.6325, 0.6339], ["O", 0.6329, 0.1352, 0.9741], ["Ho", 0.456, 0.2921, 0.5342], ["Ho", 0.7499, 0.7636, 0.9449], ["Ho", 0.2186, 0.7623, 0.592], ["O", 0.2312, 0.5909, 0.7951], ["O", 0.9122, 0.8135, 0.7989], ["O", 0.5705, 0.6688, 0.566], ["O", 0.51, 0.2966, 0.8503], ["Ho", 0.0007, 0.3214, 0.6523], ["O", 0.5182, 0.5847, 0.4827], ["Ho", 0.1401, 0.2337, 0.9087], ["O", 0.7891, 0.961, 0.9558], ["Ho", 0.9758, 0.9781, 0.9312], ["O", 0.975, 0.9666, 0.6293], ["O", 0.3948, 0.3696, 0.468], ["O", 0.411, 0.1574, 0.5768], ["Ho", 0.2261, 0.4801, 0.7391], ["O", 0.8868, 0.3775, 0.98], ["Ho", 0.6409, 0.9141, 0.8427], ["O", 0.495, 0.7925, 0.8365], ["O", 0.2426, 0.8826, 0.6482], ["Ho", 0.8706, 0.4552, 0.7395], ["Ho", 0.3888, 0.4131, 0.9035], ["Ho", 0.669, 0.5312, 0.524], ["O", 0.7675, 0.5671, 0.9563], ["O", 0.2289, 0.091, 0.7264], ["O", 0.3198, 0.5862, 0.9345], ["O", 0.7173, 0.3964, 0.6971], ["O", 0.7152, 0.867, 0.6856], ["O", 0.991, 0.1475, 0.6872], ["Ho", 0.6096, 0.1862, 0.895], ["Ho", 0.5562, 0.9545, 0.711], ["O", 0.2887, 0.8008, 0.8853], ["Ho", 0.8726, 0.4493, 0.9089], ["O", 0.611, 0.9497, 0.5919], ["O", 0.5713, 0.4114, 0.5647], ["O", 0.4865, 0.8426, 0.6585], ["O", 0.0294, 0.5884, 0.8859], ["Ho", 0.8962, 0.6883, 0.8505], ["O", 0.5893, 0.5866, 0.6507], ["O", 0.2903, 0.0808, 0.8309], ["O", 0.8381, 0.13, 0.5458], ["O", 0.7135, 0.117, 0.7073], ["O", 0.1595, 0.0635, 0.5826], ["O", 0.0121, 0.0934, 0.878], ["O", 0.0568, 0.0376, 0.4923], ["O", 0.3856, 0.5922, 0.7263], ["O", 0.475, 0.1182, 0.7601], ["O", 0.3817, 0.8923, 0.9699], ["Ho", 0.6444, 0.7756, 0.6259], ["O", 0.8298, 0.8721, 0.5575], ["O", 0.7795, 0.682, 0.4981], ["O", 0.496, 0.2963, 0.9437], ["O", 0.3197, 0.3982, 0.5646], ["O", 0.5256, 0.0131, 0.8853], ["O", 0.4951, 0.0943, 0.6673], ["O", 0.2598, 0.3369, 0.8651], ["O", 0.982, 0.5573, 0.7971], ["Ho", 0.1162, 0.4674, 0.836], ["O", 0.2785, 0.1894, 0.5027], ["Ho", 0.2281, 0.9776, 0.5213], ["Ho", 0.2308, 0.2374, 0.5865], ["Ho", 0.9038, 0.6977, 0.5595], ["Ho", 0.881, 0.3226, 0.5521], ["O", 0.1194, 0.6305, 0.9781], ["O", 0.6718, 0.9416, 0.773], ["Ho", 0.3127, 0.9776, 0.7727], ["Ho", 0.4368, 0.9877, 0.6119], ["O", 0.5895, 0.5495, 0.7761], ["O", 0.2723, 0.0969, 0.9368], ["Ho", 0.0228, 0.9597, 0.8238], ["O", 0.2229, 0.3853, 0.9492], ["O", 0.2996, 0.8295, 0.4787], ["O", 0.747, 0.348, 0.4958], ["O", 0.1419, 0.6524, 0.7079], ["Ho", 0.4307, 0.6578, 0.7908], ["O", 0.7192, 0.1012, 0.8417], ["Ho", 0.8639, 0.9997, 0.6808], ["O", 0.0674, 0.6332, 0.5912], ["O", 0.75, 0.7973, 0.8809], ["Ho", 0.5373, 0.4821, 0.7102]]}, "definitions": "The barrier for holes is the channel's valence edge less the insulator's, and that for electrons is the insulator's conduction edge less the channel's. By our own rule, the glass's valence edge passes over one filled level for every 20 anions, which in oxides usually puts it 0.2 to 0.7 eV under the highest, and with nitrogen can put it further. Its conduction edge passes over up to as many empty levels that are spread over fewer than ten atoms.", "run_times": ["r²SCAN and HSE06 on the channel's crystal in our DFT code (8 atoms): 44 s on 16 vCPUs (Intel Xeon).", "melt, quench and vibrations of the glass with PET-MAD, 6 runs (95 atoms): 888 to 1,069 s each on 4 vCPUs (Intel Xeon).", "r²SCAN relaxation of the glass in our DFT code, 6 runs (95 atoms): 86 to 418 s each on 16 vCPUs (AMD EPYC).", "levels of the glass in our DFT code, once with HSE06 and twice with dielectric-dependent PBE0, 6 runs (95 atoms): 182 to 625 s each on 16 vCPUs (AMD EPYC, Intel Xeon).", "melt and quench of the insulator on the channel with PET-MAD, 10 runs (224 atoms): 903 to 1,505 s each on 16 vCPUs (AMD EPYC, Intel Xeon).", "r²SCAN relaxation of the stack in our DFT code, 10 runs (224 atoms): 329 to 1,108 s each on 16 vCPUs (AMD EPYC, Intel Xeon)."]}